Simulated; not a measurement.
{"formula": "Ca2LaGa3", "space_group": "Cmmm", "property": "plasma frequency and Fermi velocity", "method": {"name": "r²SCAN", "program": "The DFT code and BoltzTraP2 26.3.1", "known_error": "In our tests on 28 metals, its plasma frequencies missed the measured ones by 13% in the median and were mostly too high, most of all in the magnets Fe and FeSn, at 1.7 and 2.6 times the measured."}, "notes": ["BoltzTraP2 interpolated the bands from 793 irreducible k-points. The sums over the Fermi surface are at 300 K, without spin–orbit coupling. The plasma frequency is Drude's, unscreened. All electrons are taken to have one mean free path λ, which isn't calculated. Correlations that make electrons heavier are left out."], "values": {"plasma_frequency_eV": 3.79, "rms_fermi_velocity_1e5_m_per_s": 5.69, "resistivity_times_mean_free_path_1e-16_ohm_m2": 20.6, "lowest_plasma_frequency_eV": 3.62, "highest_plasma_frequency_eV": 3.93, "resistivity_times_mean_free_path_along_best_axis_1e-16_ohm_m2": 19.2, "resistivity_times_mean_free_path_along_worst_axis_1e-16_ohm_m2": 23.0}, "structure": {"cell": {"a": 5.216, "b": 15.7, "c": 7.393}, "sites": [["Ca", "2a", 0, 0, 0], ["Ca", "2d", 0, 0, 0.5], ["Ca", "4i", 0, 0.3312, 0], ["La", "4j", 0, 0.3402, 0.5], ["Ga", "4l", 0, 0.5, 0.2317], ["Ga", "8n", 0, 0.1667, 0.24]], "relaxed_in": "r²SCAN", "starting_structure": "a calculated one from the Alexandria database"}, "ground_state": {"method": "r²SCAN", "program": "dft", "energy_above_hull_meV_per_atom": 81, "magnetic_order": "none"}, "notes_on_the_results": {"notes": ["The plasma frequency is 3.93 eV along b, 3.83 along c and 3.62 along a, with a root mean square of 3.79. On their own k-mesh, these sums have 0.43 states per eV and atom at the Fermi level.", "The resistivity times λ is 19.2 × 10⁻¹⁶ Ω m² along c, 20.0 along b and 23.0 along a, with a harmonic mean of 20.6."]}, "run_times": {"this_property": ["r²SCAN single point with band energies, 7 runs (12 atoms, 144 k-points): from 11 s (bands at 60 k-points) to 44 s (bands at 793 k-points) on 16 vCPUs (AMD EPYC), summing to 2.8 min.", "BoltzTraP2, band interpolation and Boltzmann transport, 4 runs (12 atoms, 6 bands): from 5 s (60 irreducible k-points) to 7 s (793 irreducible k-points) on 4 vCPUs (AMD EPYC), summing to 24 s.", "Together these used 46 vCPU-minutes."]}}